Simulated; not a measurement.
{"formula": "YMgAuZn", "space_group": "F-43m", "property": "plasma frequency and Fermi velocity", "method": {"name": "r²SCAN", "program": "The DFT code and BoltzTraP2 26.3.1", "known_error": "In our tests on 28 metals, its plasma frequencies missed the measured ones by 13% in the median and were mostly too high, most of all in the magnets Fe and FeSn, at 1.7 and 2.6 times the measured."}, "notes": ["BoltzTraP2 interpolated the bands from 220 irreducible k-points. The sums over the Fermi surface are at 300 K, without spin–orbit coupling. The plasma frequency is Drude's, unscreened. All electrons are taken to have one mean free path λ, which isn't calculated. Correlations that make electrons heavier are left out."], "values": {"plasma_frequency_eV": 5.5, "rms_fermi_velocity_1e5_m_per_s": 7.02, "resistivity_times_mean_free_path_1e-16_ohm_m2": 12.3}, "structure": {"cell": {"a": 6.842}, "sites": [["Y", "4a", 0, 0, 0], ["Mg", "4b", 0.5, 0.5, 0.5], ["Au", "4c", 0.25, 0.25, 0.25], ["Zn", "4d", 0.75, 0.75, 0.75]], "relaxed_in": "r²SCAN", "starting_structure": "a calculated one from the Alexandria database"}, "ground_state": {"method": "r²SCAN", "program": "dft", "energy_above_hull_meV_per_atom": 24, "magnetic_order": "none"}, "notes_on_the_results": {"notes": ["On their own k-mesh, these sums have 0.47 states per eV and atom at the Fermi level."]}, "run_times": {"this_property": ["r²SCAN single point with band energies, 5 runs (4 atoms, 8×8×8 k-mesh): from 7 s (bands at 45 k-points) to 15 s (bands at 320 k-points) on 4 vCPUs (AMD EPYC), summing to 60 s.", "BoltzTraP2, band interpolation and Boltzmann transport, 3 runs (4 atoms, 3 bands): from 7 s (45 irreducible k-points) to 9 s (220 irreducible k-points) on 4 vCPUs (AMD EPYC), summing to 25 s.", "Together these used 5.7 vCPU-minutes."]}}